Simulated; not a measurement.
{"formula": "SrMgZrPt2", "space_group": "I-4m2", "property": "optical response and colour of a metal", "method": {"name": "r²SCAN", "program": "dft", "known_error": "In our tests on 21 metals, its reflectance near 633 nm missed the measured one by 4 percentage points in the median, but by 19 to 28 in copper, TiN and AuAl₂, and in an earlier test by 38 in VN."}, "notes": ["The spectrum is that of independent particles, without local fields or spin–orbit coupling. The free electrons' damping isn't calculated, but taken as 0.1 eV. The transitions between bands are smeared by 0.1 eV, and their lifetimes, which would smooth peaks and dips, are left out.", "A reflectance is a flat surface's at normal incidence, and the colour is that of its mirror reflection in daylight. They and ε are means over polarisations. The film is free-standing and has that mean ε, and the sunlight is AM1.5G. The sphere is far smaller than the wavelength, and a value for a range is a mean over photon energy. The dip is the lowest clear local minimum from 390 to 750 nm, and its place is only rough.", "The lowest plasmon is taken as the first energy at which ε₁ rises through zero with an ε₂ under 2, or under 5 if that zero is sharp. The strongest peak of energy loss can lie far higher. Over 8 eV ε₁ often grazes zero, so the plasmon can be many eV wide, and another zero could have counted. Its energy hasn't been tested against measurement."], "values": {"unscreened_plasma_energy_of_free_electrons_eV": 3.2, "least_unscreened_plasma_energy_over_polarisations_eV": 3.06, "polarisation_of_plasmon_and_onset": "none, as they are those of the mean ε", "lowest_plasmon_eV": 10.69, "interband_onset_eV": null, "reflectance_percent": {"450 nm": 38, "550 nm": 38, "633 nm": 48, "650 nm": 48}, "permittivity_at_633_nm": {"ε1": 0.23, "ε2": 15}, "dip_in_reflectance": {"wavelength_nm": 470, "reflectance_percent": 37}, "interband_ε2": {"0.5 eV": 57, "0.75 eV": 34, "1 eV": 25, "1.25 eV": 15, "1.5 eV": 14, "2 eV": 14, "3 eV": 12, "5 eV": 8.7}, "colour_CIELAB": {"L*": 70, "a*": 6, "b*": 4, "C*": 7}, "sunlight_absorbed_by_an_opaque_piece_percent": 50, "daylight_through_a_10_nm_film_percent": 39, "width_of_hyperbolic_range_eV": 0.0, "absorption_of_a_small_sphere_in_water_um2_per_um3": {"400 to 700 nm": 17, "700 to 1350 nm": 8.3}, "mean_interband_ε2_from_800_to_2500_nm": 26}, "structure": {"cell": {"a": 4.393, "c": 11.767}, "sites": [["Sr", "2a", 0, 0, 0], ["Mg", "2c", 0, 0.5, 0.25], ["Zr", "2d", 0, 0.5, 0.75], ["Pt", "4e", 0, 0, 0.385]], "relaxed_in": "r²SCAN", "starting_structure": "a calculated one from the Alexandria database"}, "ground_state": {"method": "r²SCAN", "program": "dft", "energy_above_hull_meV_per_atom": 87, "magnetic_order": "none"}, "notes_on_the_results": {"notes": ["The free electrons' plasma energy is 3.20 eV (3.3 across c and 3.1 along c). The mean ε₁ first rises through zero at 1.40 eV, but with an ε₂ of 14 that is too damped to count as a plasmon. The lowest zero that is sharp, or has little loss, is the plasmon at 10.69 eV.", "Up to 8 eV, the mean ε₂ of the transitions between bands has a local peak of 14 at 3.3 eV. It is already over 1 at 0.3 eV, the lowest energy that is looked at, so no onset is given. A clear window, in which it stays under 1 just above the plasmon, is looked for only where the plasmon lies under 5 eV.", "At 633 nm, by axis, ε is −0.56 + 14i across c and 1.8 + 16i along c.", "The absorption of a small sphere of it in water has no strong, clear peak between 0.5 and 5 eV, but rises to 62 μm² per μm³ by 5 eV. The sphere's plasmon needs ε₁ near −3.5 and a small ε₂.", "From 3.26 eV to 4.53 eV, ε₁ is negative for one polarisation and positive for another, and that is the widest of several such stretches. But to count as hyperbolic it has to be larger in size than ε₂ in both, and no such range is 0.05 eV wide. Within that stretch it comes nearest at 4.08 eV, where ε is 3.1 + 9.1i across c and −6.0 + 6.0i along c."]}, "run_times": {"this_property": ["r²SCAN single point with independent-particle optics (5 atoms, 512 k-points, 88 bands, k·p interpolation between the k-points): 87 s on 4 vCPUs (Intel Xeon)."]}}